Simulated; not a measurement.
{"material": "amorphous C₈₆Si₁₄ at 2.152 g/cm³", "family": "covalent amorphous films", "design": {"base": "C", "second": "Si", "second_percent": 14, "third": null, "third_percent": 0, "fourth": null, "fourth_percent": 0, "packing": 70}, "nominal_atomic_percent": {"C": 86.0, "Si": 14.0}, "method": "One cell of this glass, which learned potentials quenched from the melt and DFT then relaxed. One cell's values scatter about the glass's. Springs hindered gas molecules from forming while it was hot, and where there is Si they also hinder any O from bonding to C or H. The density is an input. So fast a quench leaves far more dangling bonds than a real film has, and the composition may really crystallise or unmix. VASP then calculated the cells in r²SCAN+rVV10 at one k-point, without spin. A cell counts as relaxed if no force is over 0.15 eV/Å. A learned potential proposes how the ions follow a strain or a field, and directions in which it slides are pinned. That can leave one cell's modulus a fifth too high. The moduli are Voigt's averages, an upper bound. Neighbours are counted within 0.4 Å of the sum of their covalent radii but not across four-membered rings, and their means are over the atoms other than hydrogen. The mean bond length averages each kind of bond's median, and leaves out bonds to hydrogen. The formation energy is from the elements' crystals and molecules, whose runs had their own cutoff and k-meshes, with no correction. The electrons' responses are plain r²SCAN's. The spectrum is of independent electrons on a finer mesh, with the empty bands raised by HSE06's shift. The index is at 633 nm, from ε∞ in a finite field, with that spectrum's dispersion. A defect's absorption can pull a cell's index below √ε∞.", "check_against_measurements": {"summary": "Against measurements on deposited films, at their measured densities, this method's mean error, and its root-mean-square error in a change, were: Young's modulus 15% high and 31% (9 cases, and 4 with no value); index 31% high and 76% (10 cases, and 7 with no value); dielectric constant κ 4% low and 23% (13 cases, and 1 with no value). Over amorphous materials of all sorts, they were 1% high and 2% for 50 bond lengths, and 1% high and 13% for 53 coordination numbers. The index did no better than predicting no change. No formation energy or thermal conductivity was compared.", "properties": {"Young's modulus": {"bar": "missed, with an error in a change of 31%, against a bar of 22% and 143% for predicting no change", "least_change_taken_as_resolved": "37%"}, "dielectric constant κ": {"bar": "missed, with an error in a change of 23%, against a bar of 15% and 40% for predicting no change", "least_change_taken_as_resolved": "27%"}, "mean bond length": {"bar": "missed, with an error in a change of 2.7% among films, against a bar of 2% and 22% for predicting no change", "least_change_taken_as_resolved": "4%"}, "mean coordination number": {"bar": "missed, with an error in a change of 13% (15% among films), against a bar of 10% and 69% for predicting no change", "least_change_taken_as_resolved": "17%"}}, "failed": {"refractive index": "an error in a change of 76%, against a bar of 3.5% and 18% for predicting no change"}}, "atoms_in_the_cell": {"C": 86, "Si": 14}, "density_g_per_cm3": 2.152, "youngs_modulus_gpa": 197.836, "mean_coordination": 3.2, "mean_bond_length_angstrom": 1.593, "formation_energy_ev_per_atom": 0.594, "pressure_gpa": -1.308, "bulk_modulus_gpa": 125.15, "shear_modulus_gpa": 79.996, "hse06_gap_between_levels_at_gamma_ev": 0.376, "failures": ["It gave no response to a field. The electrons didn't reach self-consistency."], "structure_from_the_learned_potential": {"cubic_cell_side_angstrom": 10.324, "positions_angstrom": {"C": [[4.071, 5.235, 3.195], [3.992, 10.174, 2.956], [8.361, 2.922, 0.779], [2.449, 2.901, 6.496], [4.6, 7.487, 6.658], [5.028, 5.266, 7.645], [6.995, 0.041, 1.635], [8.244, 0.015, 8.561], [10.075, 6.86, 5.067], [9.561, 3.576, 0.426], [3.511, 3.54, 7.163], [1.609, 5.179, 6.002], [0.111, 2.794, 9.937], [1.199, 8.937, 7.221], [5.37, 6.672, 7.623], [5.208, 0.727, 3.404], [2.38, 2.845, 0.9], [0.528, 1.09, 8.496], [5.841, 0.214, 4.73], [7.727, 0.508, 0.541], [6.277, 7.614, 8.317], [7.061, 8.841, 1.532], [1.504, 2.443, 10.109], [1.597, 8.962, 0.12], [2.515, 0.304, 5.895], [0.35, 5.699, 5.599], [9.704, 4.615, 5.581], [8.052, 6.838, 3.308], [7.455, 8.615, 0.039], [4.626, 2.914, 7.751], [6.142, 8.925, 7.678], [8.09, 1.726, 0.073], [5.075, 9.623, 5.422], [2.576, 4.16, 1.443], [1.382, 3.758, 6.119], [3.497, 4.13, 2.569], [0.875, 5.349, 0.015], [3.068, 0.501, 1.852], [6.669, 2.399, 2.511], [1.782, 1.433, 9.116], [7.232, 0.614, 4.986], [10.194, 8.183, 1.833], [6.098, 7.934, 2.292], [8.474, 6.8, 9.062], [0.828, 9.102, 1.276], [0.648, 6.342, 9.444], [9.818, 7.145, 9.249], [7.426, 4.662, 2.332], [7.959, 9.787, 9.92], [3.064, 1.957, 1.785], [8.481, 5.126, 5.117], [7.276, 4.465, 4.834], [6.901, 3.495, 8.211], [6.993, 3.085, 4.784], [9.866, 1.946, 8.984], [8.24, 5.6, 8.432], [2.89, 5.766, 6.341], [7.748, 1.897, 5.152], [1.892, 5.317, 1.075], [4.784, 2.186, 3.508], [7.514, 3.324, 1.844], [7.867, 4.465, 8.317], [3.424, 7.043, 5.974], [7.174, 2.143, 8.276], [9.617, 5.747, 1.729], [2.71, 7.802, 4.86], [5.242, 8.798, 6.578], [3.76, 2.708, 2.776], [5.602, 3.947, 7.962], [2.319, 9.844, 7.143], [6.367, 0.993, 2.427], [8.373, 5.694, 2.352], [6.813, 10.173, 8.012], [6.525, 6.954, 3.147], [6.193, 1.13, 8.045], [4.81, 1.526, 7.933], [0.278, 6.85, 1.902], [10.016, 4.835, 0.764], [5.944, 3.013, 3.708], [1.659, 6.386, 1.957], [7.332, 7.551, 9.343], [8.415, 1.565, 8.912], [8.748, 6.45, 4.618], [2.546, 1.589, 6.181], [3.745, 4.925, 7.074], [0.028, 3.403, 5.857]], "Si": [[0.896, 8.282, 5.369], [8.584, 8.508, 2.709], [1.259, 0.2, 2.297], [0.975, 8.092, 8.948], [0.303, 0.107, 4.395], [3.277, 0.5, 8.477], [5.959, 5.039, 3.542], [8.47, 9.534, 4.846], [3.043, 6.827, 3.125], [3.432, 9.525, 4.63], [9.564, 1.75, 5.716], [3.294, 9.702, 0.256], [9.916, 10.269, 7.418], [4.332, 8.449, 2.034]]}}, "structure_relaxed_by_dft": {"cubic_cell_side_angstrom": 10.324, "positions_angstrom": {"C": [[4.048, 5.241, 3.244], [3.96, 10.175, 2.946], [8.326, 2.917, 0.761], [2.416, 2.897, 6.496], [4.62, 7.454, 6.643], [5.073, 5.23, 7.582], [6.929, 0.033, 1.602], [8.251, 0.002, 8.545], [10.077, 6.884, 5.057], [9.531, 3.598, 0.412], [3.516, 3.526, 7.135], [1.596, 5.198, 6.043], [0.088, 2.846, 9.915], [1.206, 8.949, 7.228], [5.423, 6.634, 7.573], [5.175, 0.722, 3.417], [2.378, 2.883, 0.919], [0.541, 1.13, 8.513], [5.832, 0.187, 4.722], [7.638, 0.512, 0.497], [6.311, 7.593, 8.298], [7.028, 8.836, 1.511], [1.508, 2.468, 10.13], [1.572, 9.001, 0.083], [2.65, 0.302, 5.933], [0.33, 5.726, 5.597], [9.689, 4.651, 5.593], [8.017, 6.825, 3.282], [7.43, 8.617, 0.011], [4.651, 2.884, 7.694], [6.118, 8.923, 7.709], [8.04, 1.732, 0.036], [5.092, 9.586, 5.413], [2.578, 4.187, 1.459], [1.357, 3.783, 6.156], [3.504, 4.155, 2.591], [0.874, 5.309, 0.011], [3.019, 0.54, 1.89], [6.643, 2.38, 2.52], [1.787, 1.461, 9.168], [7.223, 0.594, 4.957], [10.18, 8.206, 1.826], [6.062, 7.908, 2.256], [8.488, 6.725, 9.19], [0.778, 9.135, 1.227], [0.68, 6.3, 9.376], [9.838, 7.076, 9.247], [7.419, 4.656, 2.32], [7.931, 9.79, 9.899], [3.059, 1.98, 1.812], [8.446, 5.166, 5.149], [7.262, 4.471, 4.863], [6.937, 3.462, 8.126], [7.006, 3.079, 4.813], [9.872, 1.983, 8.957], [8.272, 5.49, 8.666], [2.881, 5.766, 6.352], [7.748, 1.88, 5.158], [1.921, 5.355, 1.042], [4.757, 2.175, 3.562], [7.5, 3.305, 1.844], [7.918, 4.399, 8.306], [3.423, 7.036, 5.974], [7.204, 2.115, 8.225], [9.647, 5.74, 1.775], [2.703, 7.798, 4.854], [5.237, 8.787, 6.594], [3.781, 2.726, 2.791], [5.638, 3.917, 7.874], [2.358, 9.873, 7.199], [6.332, 0.99, 2.432], [8.368, 5.67, 2.366], [6.823, 10.162, 8.009], [6.486, 6.924, 3.119], [6.202, 1.112, 8.038], [4.821, 1.506, 7.939], [0.274, 6.868, 1.904], [10.033, 4.827, 0.8], [5.933, 3.018, 3.723], [1.665, 6.424, 1.919], [7.328, 7.537, 9.33], [8.427, 1.559, 8.893], [8.689, 6.498, 4.638], [2.499, 1.581, 6.152], [3.762, 4.901, 7.047], [10.317, 3.428, 5.865]], "Si": [[0.904, 8.324, 5.363], [8.537, 8.491, 2.682], [1.107, 0.328, 2.189], [1.013, 8.055, 8.936], [0.227, 0.121, 4.358], [3.292, 0.511, 8.552], [5.954, 5.016, 3.56], [8.443, 9.509, 4.763], [3.039, 6.849, 3.137], [3.433, 9.521, 4.629], [9.59, 1.749, 5.674], [3.262, 9.726, 0.293], [9.975, 10.278, 7.422], [4.315, 8.464, 2.016]]}}, "run_times": ["melt and quenches on learned NEPs in LAMMPS, and an anneal on PET-MAD-S 1.6, 6 runs (100 atoms): 5,088 to 7,277 s each on 4 vCPUs (AMD EPYC).", "r²SCAN+rVV10 relaxation in VASP, 5 runs (100 atoms): 422 to 776 s each on 16 vCPUs (AMD EPYC, Intel Xeon).", "a step, with no result, 3 runs: 52 to 3,837 s each on 16 vCPUs (AMD EPYC).", "r²SCAN+rVV10 elastic constants in VASP, 5 runs (100 atoms): 799 to 1,055 s each on 16 vCPUs (AMD EPYC).", "HSE06 levels in VASP, 3 runs (100 atoms): 81 to 161 s each on 16 vCPUs (AMD EPYC).", "r²SCAN optical spectrum in VASP, 3 runs (100 atoms): 358 to 431 s each on 16 vCPUs (AMD EPYC)."]}